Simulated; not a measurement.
{"formula": "C20H20S2", "space_group": "P-1", "property": "band gap under pressure", "method": {"name": "r²SCAN+rVV10, from cells of slightly less and more volume with the shape and atoms relaxed, at 0 K", "program": "dft", "known_error": "In our tests of r²SCAN on nine mostly stiff crystals without moments, the gap's dE/d ln V was on average 1.0 eV from the measured one and its dE/dP 7 meV per GPa, though a soft crystal's error per GPa can be many times that."}, "notes": ["The remaining notes are on the crystal's structure and ground state.", "In a crystal of molecules, the gap in r²SCAN+rVV10 was typically 35 to 45% narrower than by G₀W₀ in our tests."], "caution": "Some of these results are doubtful; see the notes after them.", "values": {"gap_slope_with_pressure_meV_per_GPa": null, "gap_slope_with_log_volume_eV": null, "least_direct_gap_slope_with_log_volume_eV": null, "hydrostatic_bulk_modulus_GPa": null}, "structure": {"cell": {"a": 4.493, "b": 7.198, "c": 12.607, "alpha": 77.5, "beta": 84.03, "gamma": 81.85}, "sites": [["C", "2i", 0.0312, 0.1215, 0.1352], ["C", "2i", 0.0954, 0.6859, 0.7281], ["C", "2i", 0.0877, 0.4483, 0.2167], ["C", "2i", 0.1271, 0.8496, 0.7679], ["C", "2i", 0.1491, 0.1322, 0.612], ["C", "2i", 0.2165, 0.2557, 0.0792], ["C", "2i", 0.2466, 0.4216, 0.1185], ["C", "2i", 0.3181, 0.9963, 0.7033], ["C", "2i", 0.3364, 0.2838, 0.5461], ["C", "2i", 0.4432, 0.5367, 0.0452], ["H", "2i", 0.0086, -0.0042, 0.1037], ["H", "2i", 0.0607, 0.8001, 0.3527], ["H", "2i", 0.0802, 0.0476, 0.5584], ["H", "2i", 0.1063, 0.5749, 0.248], ["H", "2i", 0.2217, 0.6644, 0.6526], ["H", "2i", 0.215, 0.3768, 0.4798], ["H", "2i", 0.3884, 0.0797, 0.7572], ["H", "2i", 0.399, 0.3739, 0.5978], ["H", "2i", 0.5246, 0.9245, 0.6681], ["H", "2i", 0.5454, 0.2167, 0.5104], ["S", "2i", 0.4305, 0.2465, 0.9562]], "relaxed_in": "r²SCAN+rVV10", "starting_structure": "a measured one from the Crystallography Open Database"}, "ground_state": {"method": "r²SCAN+rVV10", "program": "dft", "energy_above_hull_meV_per_atom": 103, "band_gap_eV": 2.81, "magnetic_order": "none"}, "notes_on_the_results": {"notes": ["Under pressure the cell's shape doesn't follow smoothly, so the numbers that follow may be far off, and don't count as results. With 2% less and more volume (steps of 0.02 in ln V), and the shape and atoms relaxed, the pressure changes by +0.22 and −0.19 GPa, which is a bulk modulus of 10.3 GPa. Each 1% of volume changes a by 0.12%, b by 0.19% and c by 0.64%, and the angles too. The r²SCAN+rVV10 gap changes by −23 meV when squeezed and by +23 meV when stretched, so dE/d ln V is 1.17 eV and dE/dP is −114.0 meV per GPa. The least direct gap changes by −24 meV when squeezed and by +24 meV when stretched, so its dE/d ln V is 1.20 eV and its dE/dP is −116.5 meV per GPa.", "The remaining notes are on the crystal's structure and ground state.", "Its volume ends 7% smaller than in the measured structure from which it began. The calculation leaves out thermal and zero-point expansion."]}, "run_times": {"this_property": ["r²SCAN+rVV10 relaxation in a fixed cell, 11 runs (42 atoms, 120 k-points): from 18 s (5 steps) to 76 s (8 steps) on 16 vCPUs, summing to 7.0 min.", "r²SCAN+rVV10 single point with band energies, 3 runs (42 atoms, 30 k-points): from 9 s (bands at 49 k-points) to 17 s (bands at 62 k-points) on 16 vCPUs, summing to 36 s.", "Together these used 2.0 vCPU-hours."]}}